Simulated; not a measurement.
{"material": "amorphous Sr₀.₈Zr₀.₂O₁.₂ on GaN", "family": "amorphous insulators on GaN and silicon carbide", "design": {"channel": "GaN", "host": "Sr", "guest": "Zr", "share": 0.2, "nitrogen": 0}, "what": "one periodic stack of amorphous Sr₀.₈Zr₀.₂O₁.₂ and GaN(0001), with two interfaces", "formula": "Ga120Sr40Zr10H18N120O69", "method": "Quenched from the melt with the learned potential PET-MAD, and partly relaxed in r²SCAN with the channel's inner planes held. The barriers use this stack's line-up, HSE06 edges for the channel, and dielectric-dependent PBE0 edges for the vibrating glass. The channel is two mirrored halves, whose backs are capped with hydrogen and face each other across a gap.", "check_against_measurements": {"summary": "Barriers for holes were compared with 18 photoemission values from three groups, mostly of simple oxides on GaN. A change of insulator within one group's values was 0.63 eV off, against 1.03 eV for predicting no change, but among the metal oxides alone it was hardly better than predicting no change. Barriers for electrons failed the same check (1.6 eV off, no better than no change), and oxynitrides, the interface's own dipole and the other properties are unchecked.", "properties": {"barrier for holes": {"bar": "missed, with an error in a change of 0.63 eV, where 0.5 was allowed and predicting no change gives 1.03", "least_change_taken_as_resolved": "0.65 eV"}}, "failed": {"barrier for electrons": "an error in a change of 1.63 eV, against a bar of 0.50 and 1.60 for predicting no change"}}, "known_limit": "Against 12 measured cases on GaN and SiC, ten of this method's conduction edges were within about 0.8 eV, as often high as low. MgO's was about 3 eV too low, and that of an oxide of Al and Ti 1.5 eV too high. So a change in the barrier for electrons between insulators was no better than predicting none.", "caveats": ["By our own rule, a cell is partly crystallised if its cations' strongest Bragg peak is over half a perfect crystal's. Glassy ones have 0.15 to 0.4 of it, and some lie between.", "The hybrid's gaps of these glasses can miss those of real films by about 2 eV either way. Silica's is 9.9 eV against a measured 8.9 (Afanas'ev and Stesmans, 2000), and MgO's barriers on GaN are 2.3 eV for holes and 0.1 for electrons, against a measured 1.2 and 2.8 (Supardan and colleagues, 2019)."], "quench_ps": 13.8, "partly_crystallised": false, "strongest_bragg_peak_of_the_cations": 0.359, "barriers_ev": {"electrons": 1.382, "holes": 0.259}, "r2scan_gap_at_one_k_point_ev": 1.67, "largest_force_left_ev_angstrom": 0.223, "structure_from_learned_potential": {"lattice_angstrom": [[9.567, 5.524, 0.0], [-9.567, 5.524, 0.0], [0.0, 0.0, 51.974]], "sites_fractional": [["Ga", 0.006, 0.5139, 0.5434], ["Ga", 0.167, 0.8326, 0.5328], ["Ga", 0.0252, 0.0059, 0.5392], ["Ga", 0.1547, 0.3329, 0.5442], ["Ga", 0.344, 0.6702, 0.5428], ["Ga", 0.3389, 0.183, 0.5431], ["Ga", 0.4978, 0.4987, 0.5312], ["Ga", 0.6699, 0.8468, 0.5338], ["Ga", 0.4945, 0.0098, 0.5421], ["Ga", 0.6766, 0.3355, 0.5416], ["Ga", 0.8225, 0.6636, 0.5397], ["Ga", 0.8228, 0.1515, 0.5411], ["N", 0.1784, 0.6697, 0.5275], ["N", 0.3288, 0.0093, 0.5277], ["N", 0.1755, 0.1813, 0.5279], ["N", 0.3274, 0.4972, 0.5284], ["N", 0.5001, 0.8433, 0.5282], ["N", 0.5104, 0.3372, 0.5269], ["N", 0.6608, 0.6729, 0.5252], ["N", 0.8491, 0.0001, 0.5265], ["N", 0.6637, 0.1647, 0.5277], ["N", 0.8366, 0.5047, 0.5282], ["N", 0.9958, 0.8264, 0.5266], ["N", 0.9896, 0.3339, 0.5302], ["Ga", 0.1672, 0.6643, 0.4896], ["Ga", 0.335, 0.0034, 0.4897], ["Ga", 0.1691, 0.1702, 0.4905], ["Ga", 0.3288, 0.4989, 0.4899], ["Ga", 0.4976, 0.8344, 0.4898], ["Ga", 0.5015, 0.3306, 0.4892], ["Ga", 0.668, 0.6681, 0.4878], ["Ga", 0.8372, 0.0023, 0.489], ["Ga", 0.6666, 0.1665, 0.4904], ["Ga", 0.834, 0.4996, 0.4907], ["Ga", 0.9978, 0.8326, 0.4889], ["Ga", 0.9983, 0.3335, 0.4917], ["N", 0.0, 0.5, 0.4776], ["N", 0.1667, 0.8333, 0.4776], ["N", 0.0, 0.0, 0.4776], ["N", 0.1667, 0.3333, 0.4776], ["N", 0.3333, 0.6667, 0.4776], ["N", 0.3333, 0.1667, 0.4776], ["N", 0.5, 0.5, 0.4776], ["N", 0.6667, 0.8333, 0.4776], ["N", 0.5, 0.0, 0.4776], ["N", 0.6667, 0.3333, 0.4776], ["N", 0.8333, 0.6667, 0.4776], ["N", 0.8333, 0.1667, 0.4776], ["Ga", 0.0, 0.5, 0.4399], ["Ga", 0.1667, 0.8333, 0.4399], ["Ga", 0.0, 0.0, 0.4399], ["Ga", 0.1667, 0.3333, 0.4399], ["Ga", 0.3333, 0.6667, 0.4399], ["Ga", 0.3333, 0.1667, 0.4399], ["Ga", 0.5, 0.5, 0.4399], ["Ga", 0.6667, 0.8333, 0.4399], ["Ga", 0.5, 0.0, 0.4399], ["Ga", 0.6667, 0.3333, 0.4399], ["Ga", 0.8333, 0.6667, 0.4399], ["Ga", 0.8333, 0.1667, 0.4399], ["N", 0.1667, 0.6667, 0.4276], ["N", 0.3333, 1.0, 0.4276], ["N", 0.1667, 0.1667, 0.4276], ["N", 0.3333, 0.5, 0.4276], ["N", 0.5, 0.8333, 0.4276], ["N", 0.5, 0.3333, 0.4276], ["N", 0.6667, 0.6667, 0.4276], ["N", 0.8333, 1.0, 0.4276], ["N", 0.6667, 0.1667, 0.4276], ["N", 0.8333, 0.5, 0.4276], ["N", 0.0, 0.8333, 0.4276], ["N", 1.0, 0.3333, 0.4276], ["Ga", 0.1667, 0.6667, 0.3899], ["Ga", 0.3333, 1.0, 0.3899], ["Ga", 0.1667, 0.1667, 0.3899], ["Ga", 0.3333, 0.5, 0.3899], ["Ga", 0.5, 0.8333, 0.3899], ["Ga", 0.5, 0.3333, 0.3899], ["Ga", 0.6667, 0.6667, 0.3899], ["Ga", 0.8333, 1.0, 0.3899], ["Ga", 0.6667, 0.1667, 0.3899], ["Ga", 0.8333, 0.5, 0.3899], ["Ga", 0.0, 0.8333, 0.3899], ["Ga", 1.0, 0.3333, 0.3899], ["N", 0.0, 0.5, 0.3776], ["N", 0.1667, 0.8333, 0.3776], ["N", 0.0, 0.0, 0.3776], ["N", 0.1667, 0.3333, 0.3776], ["N", 0.3333, 0.6667, 0.3776], ["N", 0.3333, 0.1667, 0.3776], ["N", 0.5, 0.5, 0.3776], ["N", 0.6667, 0.8333, 0.3776], ["N", 0.5, 0.0, 0.3776], ["N", 0.6667, 0.3333, 0.3776], ["N", 0.8333, 0.6667, 0.3776], ["N", 0.8333, 0.1667, 0.3776], ["Ga", 0.0, 0.5, 0.34], ["Ga", 0.1667, 0.8333, 0.34], ["Ga", 0.0, 0.0, 0.34], ["Ga", 0.1667, 0.3333, 0.34], ["Ga", 0.3333, 0.6667, 0.34], ["Ga", 0.3333, 0.1667, 0.34], ["Ga", 0.5, 0.5, 0.34], ["Ga", 0.6667, 0.8333, 0.34], ["Ga", 0.5, 0.0, 0.34], ["Ga", 0.6667, 0.3333, 0.34], ["Ga", 0.8333, 0.6667, 0.34], ["Ga", 0.8333, 0.1667, 0.34], ["N", 0.1667, 0.6667, 0.3276], ["N", 0.3333, 1.0, 0.3276], ["N", 0.1667, 0.1667, 0.3276], ["N", 0.3333, 0.5, 0.3276], ["N", 0.5, 0.8333, 0.3276], ["N", 0.5, 0.3333, 0.3276], ["N", 0.6667, 0.6667, 0.3276], ["N", 0.8333, 1.0, 0.3276], ["N", 0.6667, 0.1667, 0.3276], ["N", 0.8333, 0.5, 0.3276], ["N", 0.0, 0.8333, 0.3276], ["N", 1.0, 0.3333, 0.3276], ["H", 0.3333, 1.0, 0.308], ["H", 0.1667, 0.1667, 0.308], ["H", 0.3333, 0.5, 0.308], ["H", 0.5, 0.8333, 0.308], ["H", 0.6667, 0.6667, 0.308], ["H", 0.6667, 0.1667, 0.308], ["H", 0.8333, 0.5, 0.308], ["H", 0.0, 0.8333, 0.308], ["H", 1.0, 0.3333, 0.308], ["Ga", 0.9976, 0.5006, 0.0005], ["Ga", 0.175, 0.8394, 0.0002], ["Ga", 0.0019, 0.999, 0.9984], ["Ga", 0.1637, 0.3294, 0.9997], ["Ga", 0.3243, 0.6599, 0.9988], ["Ga", 0.3374, 0.1698, 0.9988], ["Ga", 0.4945, 0.4986, 0.0007], ["Ga", 0.6654, 0.8298, 0.9988], ["Ga", 0.5082, 0.9984, 0.9961], ["Ga", 0.6677, 0.3344, 0.9987], ["Ga", 0.8321, 0.6643, 0.0004], ["Ga", 0.8338, 0.1694, 0.0107], ["N", 0.1641, 0.6672, 0.0126], ["N", 0.3432, 0.0039, 0.0112], ["N", 0.1659, 0.1637, 0.0119], ["N", 0.3279, 0.4962, 0.0125], ["N", 0.497, 0.8279, 0.0107], ["N", 0.5027, 0.3355, 0.0123], ["N", 0.6663, 0.6658, 0.0123], ["N", 0.8333, 0.9993, 0.0121], ["N", 0.6648, 0.1677, 0.0126], ["N", 0.8315, 0.4987, 0.0127], ["N", 0.001, 0.8331, 0.0115], ["N", 0.0016, 0.3373, 0.0137], ["Ga", 0.167, 0.6674, 0.0499], ["Ga", 0.3352, 0.001, 0.0491], ["Ga", 0.167, 0.1661, 0.0494], ["Ga", 0.333, 0.5001, 0.0499], ["Ga", 0.4991, 0.8327, 0.0488], ["Ga", 0.5001, 0.3336, 0.0496], ["Ga", 0.6665, 0.6661, 0.0499], ["Ga", 0.8335, 0.9962, 0.0507], ["Ga", 0.662, 0.1666, 0.0507], ["Ga", 0.8328, 0.4996, 0.05], ["Ga", 0.0006, 0.8332, 0.0495], ["Ga", 0.0038, 0.3373, 0.0514], ["N", 0.0, 0.5, 0.0623], ["N", 0.1667, 0.8333, 0.0623], ["N", 0.0, 0.0, 0.0623], ["N", 0.1667, 0.3333, 0.0623], ["N", 0.3333, 0.6667, 0.0623], ["N", 0.3333, 0.1667, 0.0623], ["N", 0.5, 0.5, 0.0623], ["N", 0.6667, 0.8333, 0.0623], ["N", 0.5, 0.0, 0.0623], ["N", 0.6667, 0.3333, 0.0623], ["N", 0.8333, 0.6667, 0.0623], ["N", 0.8333, 0.1667, 0.0623], ["Ga", 0.0, 0.5, 0.0999], ["Ga", 0.1667, 0.8333, 0.0999], ["Ga", 0.0, 0.0, 0.0999], ["Ga", 0.1667, 0.3333, 0.0999], ["Ga", 0.3333, 0.6667, 0.0999], ["Ga", 0.3333, 0.1667, 0.0999], ["Ga", 0.5, 0.5, 0.0999], ["Ga", 0.6667, 0.8333, 0.0999], ["Ga", 0.5, 0.0, 0.0999], ["Ga", 0.6667, 0.3333, 0.0999], ["Ga", 0.8333, 0.6667, 0.0999], ["Ga", 0.8333, 0.1667, 0.0999], ["N", 0.1667, 0.6667, 0.1123], ["N", 0.3333, 1.0, 0.1123], ["N", 0.1667, 0.1667, 0.1123], ["N", 0.3333, 0.5, 0.1123], ["N", 0.5, 0.8333, 0.1123], ["N", 0.5, 0.3333, 0.1123], ["N", 0.6667, 0.6667, 0.1123], ["N", 0.8333, 1.0, 0.1123], ["N", 0.6667, 0.1667, 0.1123], ["N", 0.8333, 0.5, 0.1123], ["N", 0.0, 0.8333, 0.1123], ["N", 1.0, 0.3333, 0.1123], ["Ga", 0.1667, 0.6667, 0.1499], ["Ga", 0.3333, 1.0, 0.1499], ["Ga", 0.1667, 0.1667, 0.1499], ["Ga", 0.3333, 0.5, 0.1499], ["Ga", 0.5, 0.8333, 0.1499], ["Ga", 0.5, 0.3333, 0.1499], ["Ga", 0.6667, 0.6667, 0.1499], ["Ga", 0.8333, 1.0, 0.1499], ["Ga", 0.6667, 0.1667, 0.1499], ["Ga", 0.8333, 0.5, 0.1499], ["Ga", 0.0, 0.8333, 0.1499], ["Ga", 1.0, 0.3333, 0.1499], ["N", 0.0, 0.5, 0.1622], ["N", 0.1667, 0.8333, 0.1622], ["N", 0.0, 0.0, 0.1622], ["N", 0.1667, 0.3333, 0.1622], ["N", 0.3333, 0.6667, 0.1622], ["N", 0.3333, 0.1667, 0.1622], ["N", 0.5, 0.5, 0.1622], ["N", 0.6667, 0.8333, 0.1622], ["N", 0.5, 0.0, 0.1622], ["N", 0.6667, 0.3333, 0.1622], ["N", 0.8333, 0.6667, 0.1622], ["N", 0.8333, 0.1667, 0.1622], ["Ga", 0.0, 0.5, 0.1999], ["Ga", 0.1667, 0.8333, 0.1999], ["Ga", 0.0, 0.0, 0.1999], ["Ga", 0.1667, 0.3333, 0.1999], ["Ga", 0.3333, 0.6667, 0.1999], ["Ga", 0.3333, 0.1667, 0.1999], ["Ga", 0.5, 0.5, 0.1999], ["Ga", 0.6667, 0.8333, 0.1999], ["Ga", 0.5, 0.0, 0.1999], ["Ga", 0.6667, 0.3333, 0.1999], ["Ga", 0.8333, 0.6667, 0.1999], ["Ga", 0.8333, 0.1667, 0.1999], ["N", 0.1667, 0.6667, 0.2122], ["N", 0.3333, 1.0, 0.2122], ["N", 0.1667, 0.1667, 0.2122], ["N", 0.3333, 0.5, 0.2122], ["N", 0.5, 0.8333, 0.2122], ["N", 0.5, 0.3333, 0.2122], ["N", 0.6667, 0.6667, 0.2122], ["N", 0.8333, 1.0, 0.2122], ["N", 0.6667, 0.1667, 0.2122], ["N", 0.8333, 0.5, 0.2122], ["N", 0.0, 0.8333, 0.2122], ["N", 1.0, 0.3333, 0.2122], ["H", 0.3333, 1.0, 0.2318], ["H", 0.1667, 0.1667, 0.2318], ["H", 0.3333, 0.5, 0.2318], ["H", 0.5, 0.8333, 0.2318], ["H", 0.6667, 0.6667, 0.2318], ["H", 0.6667, 0.1667, 0.2318], ["H", 0.8333, 0.5, 0.2318], ["H", 0.0, 0.8333, 0.2318], ["H", 1.0, 0.3333, 0.2318], ["Sr", 0.2452, 0.4642, 0.7712], ["O", 0.9689, 0.8704, 0.8631], ["Sr", 0.9176, 0.0756, 0.754], ["Sr", 0.2585, 0.1447, 0.7733], ["Zr", 0.7609, 0.3036, 0.8494], ["O", 0.9499, 0.7905, 0.6206], ["Sr", 0.9022, 0.7215, 0.7602], ["Sr", 0.8225, 0.3812, 0.9139], ["Sr", 0.0597, 0.2469, 0.8204], ["O", 0.8633, 0.1986, 0.8509], ["O", 0.1076, 0.7192, 0.7737], ["O", 0.8319, 0.9704, 0.9158], ["O", 0.9194, 0.0562, 0.6285], ["O", 0.2677, 0.9106, 0.6939], ["Zr", 0.8418, 0.8629, 0.6444], ["O", 0.9811, 0.9894, 0.963], ["Sr", 0.9455, 0.4686, 0.7888], ["O", 0.4202, 0.0834, 0.7522], ["O", 0.5812, 0.3882, 0.6227], ["O", 0.4884, 0.5082, 0.9651], ["O", 0.332, 0.0933, 0.622], ["O", 0.0305, 0.0536, 0.7922], ["O", 0.3218, 0.7828, 0.6323], ["O", 0.5829, 0.3627, 0.9148], ["O", 0.9727, 0.2915, 0.9199], ["O", 0.7215, 0.8845, 0.6732], ["Sr", 0.2615, 0.7451, 0.8128], ["O", 0.683, 0.9619, 0.7677], ["Sr", 0.1756, 0.1688, 0.9371], ["O", 0.6186, 0.1325, 0.624], ["O", 0.1191, 0.3289, 0.5788], ["Sr", 0.7668, 0.4158, 0.6632], ["O", 0.1985, 0.3072, 0.86], ["Sr", 0.8229, 0.1046, 0.9514], ["O", 0.0823, 0.9971, 0.5723], ["Sr", 0.4796, 0.6965, 0.9375], ["Sr", 0.1393, 0.5073, 0.8749], ["O", 0.7558, 0.6548, 0.572], ["Sr", 0.188, 0.8764, 0.5997], ["Zr", 0.6245, 0.4808, 0.9457], ["Sr", 0.4522, 0.112, 0.9364], ["O", 0.7266, 0.3289, 0.8124], ["O", 0.5053, 0.9389, 0.8098], ["Sr", 0.5311, 0.8943, 0.6017], ["O", 0.1133, 0.3071, 0.9657], ["Sr", 0.615, 0.1266, 0.7803], ["O", 0.3897, 0.2607, 0.5756], ["O", 0.8741, 0.4753, 0.8712], ["O", 0.2127, 0.5463, 0.7261], ["Sr", 0.489, 0.7193, 0.6585], ["O", 0.0786, 0.5974, 0.9181], ["O", 0.6544, 0.7733, 0.6199], ["Sr", 0.8025, 0.731, 0.7009], ["Sr", 0.7649, 0.639, 0.877], ["Sr", 0.2808, 0.8323, 0.7373], ["O", 0.4436, 0.0168, 0.5757], ["Sr", 0.8424, 0.5486, 0.6027], ["O", 0.2711, 0.082, 0.9039], ["Sr", 0.4224, 0.2762, 0.8758], ["O", 0.0421, 0.5922, 0.5757], ["O", 0.9732, 0.9101, 0.7311], ["O", 0.4152, 0.6617, 0.7942], ["O", 0.9859, 0.499, 0.9647], ["O", 0.9826, 0.3158, 0.7637], ["Sr", 0.38, 0.5066, 0.8344], ["Sr", 0.093, 0.7398, 0.6657], ["Sr", 0.8979, 0.8662, 0.8209], ["O", 0.4483, 0.2619, 0.6778], ["O", 0.393, 0.6709, 0.5763], ["Sr", 0.5501, 0.2778, 0.7231], ["O", 0.754, 0.4493, 0.7536], ["Sr", 0.6055, 0.463, 0.8005], ["O", 0.7246, 0.715, 0.789], ["O", 0.1351, 0.4888, 0.8168], ["O", 0.9695, 0.7772, 0.9199], ["Sr", 0.1485, 0.0501, 0.701], ["O", 0.7269, 0.2435, 0.6952], ["O", 0.3804, 0.497, 0.6814], ["O", 0.5891, 0.1775, 0.8679], ["O", 0.5647, 0.0155, 0.9624], ["O", 0.2843, 0.6228, 0.9645], ["O", 0.1853, 0.8432, 0.9644], ["Zr", 0.0312, 0.6876, 0.9471], ["Zr", 0.606, 0.8226, 0.7965], ["Sr", 0.5469, 0.9407, 0.8546], ["O", 0.6715, 0.6505, 0.9216], ["Sr", 0.4372, 0.0495, 0.661], ["O", 0.28, 0.5, 0.915], ["Sr", 0.8548, 0.2346, 0.6036], ["O", 0.3486, 0.4412, 0.6281], ["O", 0.98, 0.8828, 0.6717], ["Sr", 0.52, 0.5475, 0.5945], ["Zr", 0.5139, 0.2046, 0.6014], ["O", 0.692, 0.8343, 0.9639], ["O", 0.8305, 0.6495, 0.9634], ["Zr", 0.1365, 0.4618, 0.9404], ["O", 0.9148, 0.589, 0.6943], ["Sr", 0.1496, 0.8549, 0.885], ["Sr", 0.9789, 0.1006, 0.8796], ["Zr", 0.8358, 0.8299, 0.9382], ["Sr", 0.8455, 0.1386, 0.6734], ["O", 0.3494, 0.352, 0.7979], ["Sr", 0.9248, 0.4217, 0.7242], ["O", 0.2915, 0.3038, 0.7345], ["O", 0.6562, 0.5859, 0.663], ["Zr", 0.4723, 0.4187, 0.6555], ["O", 0.6744, 0.3437, 0.963], ["O", 0.696, 0.3199, 0.5766], ["O", 0.6804, 0.8513, 0.8328], ["O", 0.2931, 0.7574, 0.8604], ["O", 0.7517, 0.0416, 0.571], ["O", 0.3469, 0.1896, 0.9644], ["Sr", 0.1873, 0.1966, 0.6068], ["O", 0.9453, 0.4402, 0.6314], ["Sr", 0.8484, 0.8912, 0.5876], ["Sr", 0.1878, 0.5418, 0.6084], ["Zr", 0.237, 0.402, 0.7089], ["O", 0.5809, 0.4852, 0.8479], ["O", 0.0569, 0.2434, 0.6974]]}, "structure_after_r2scan": {"lattice_angstrom": [[9.567, 5.524, 0.0], [-9.567, 5.524, 0.0], [0.0, 0.0, 51.974]], "sites_fractional": [["Ga", 0.0048, 0.5125, 0.5436], ["Ga", 0.1659, 0.8314, 0.5335], ["Ga", 0.0207, 0.0026, 0.5402], ["Ga", 0.1542, 0.3283, 0.5443], ["Ga", 0.3421, 0.6664, 0.5425], ["Ga", 0.3383, 0.1799, 0.5427], ["Ga", 0.5009, 0.5017, 0.5318], ["Ga", 0.6728, 0.8567, 0.5381], ["Ga", 0.4916, 0.0023, 0.542], ["Ga", 0.675, 0.3306, 0.5418], ["Ga", 0.8201, 0.6595, 0.5403], ["Ga", 0.8215, 0.1473, 0.5399], ["N", 0.1763, 0.668, 0.5276], ["N", 0.3285, 0.0073, 0.5276], ["N", 0.1737, 0.1764, 0.5281], ["N", 0.3267, 0.4936, 0.5283], ["N", 0.4982, 0.8392, 0.528], ["N", 0.5105, 0.3375, 0.5273], ["N", 0.6626, 0.6786, 0.5265], ["N", 0.8518, 0.0021, 0.5258], ["N", 0.6621, 0.1599, 0.5276], ["N", 0.8347, 0.5009, 0.5283], ["N", 0.9941, 0.824, 0.5271], ["N", 0.9894, 0.3321, 0.5304], ["Ga", 0.1675, 0.6645, 0.4898], ["Ga", 0.3348, 0.0029, 0.4898], ["Ga", 0.1681, 0.169, 0.4908], ["Ga", 0.329, 0.4984, 0.4901], ["Ga", 0.4987, 0.834, 0.4904], ["Ga", 0.5015, 0.331, 0.4896], ["Ga", 0.6684, 0.6703, 0.4889], ["Ga", 0.8366, 0.0011, 0.4891], ["Ga", 0.666, 0.1657, 0.4903], ["Ga", 0.8338, 0.4994, 0.4909], ["Ga", 0.9975, 0.8324, 0.4894], ["Ga", 0.9981, 0.3331, 0.4918], ["N", 0.0, 0.5, 0.4776], ["N", 0.1667, 0.8333, 0.4776], ["N", 0.0, 0.0, 0.4776], ["N", 0.1667, 0.3333, 0.4776], ["N", 0.3333, 0.6667, 0.4776], ["N", 0.3333, 0.1667, 0.4776], ["N", 0.5, 0.5, 0.4776], ["N", 0.6667, 0.8333, 0.4776], ["N", 0.5, 0.0, 0.4776], ["N", 0.6667, 0.3333, 0.4776], ["N", 0.8333, 0.6667, 0.4776], ["N", 0.8333, 0.1667, 0.4776], ["Ga", 0.0, 0.5, 0.4399], ["Ga", 0.1667, 0.8333, 0.4399], ["Ga", 0.0, 0.0, 0.4399], ["Ga", 0.1667, 0.3333, 0.4399], ["Ga", 0.3333, 0.6667, 0.4399], ["Ga", 0.3333, 0.1667, 0.4399], ["Ga", 0.5, 0.5, 0.4399], ["Ga", 0.6667, 0.8333, 0.4399], ["Ga", 0.5, 0.0, 0.4399], ["Ga", 0.6667, 0.3333, 0.4399], ["Ga", 0.8333, 0.6667, 0.4399], ["Ga", 0.8333, 0.1667, 0.4399], ["N", 0.1667, 0.6667, 0.4276], ["N", 0.3333, 1.0, 0.4276], ["N", 0.1667, 0.1667, 0.4276], ["N", 0.3333, 0.5, 0.4276], ["N", 0.5, 0.8333, 0.4276], ["N", 0.5, 0.3333, 0.4276], ["N", 0.6667, 0.6667, 0.4276], ["N", 0.8333, 1.0, 0.4276], ["N", 0.6667, 0.1667, 0.4276], ["N", 0.8333, 0.5, 0.4276], ["N", 0.0, 0.8333, 0.4276], ["N", 1.0, 0.3333, 0.4276], ["Ga", 0.1667, 0.6667, 0.3899], ["Ga", 0.3333, 1.0, 0.3899], ["Ga", 0.1667, 0.1667, 0.3899], ["Ga", 0.3333, 0.5, 0.3899], ["Ga", 0.5, 0.8333, 0.3899], ["Ga", 0.5, 0.3333, 0.3899], ["Ga", 0.6667, 0.6667, 0.3899], ["Ga", 0.8333, 1.0, 0.3899], ["Ga", 0.6667, 0.1667, 0.3899], ["Ga", 0.8333, 0.5, 0.3899], ["Ga", 0.0, 0.8333, 0.3899], ["Ga", 1.0, 0.3333, 0.3899], ["N", 0.0, 0.5, 0.3776], ["N", 0.1667, 0.8333, 0.3776], ["N", 0.0, 0.0, 0.3776], ["N", 0.1667, 0.3333, 0.3776], ["N", 0.3333, 0.6667, 0.3776], ["N", 0.3333, 0.1667, 0.3776], ["N", 0.5, 0.5, 0.3776], ["N", 0.6667, 0.8333, 0.3776], ["N", 0.5, 0.0, 0.3776], ["N", 0.6667, 0.3333, 0.3776], ["N", 0.8333, 0.6667, 0.3776], ["N", 0.8333, 0.1667, 0.3776], ["Ga", 0.0, 0.5, 0.34], ["Ga", 0.1667, 0.8333, 0.34], ["Ga", 0.0, 0.0, 0.34], ["Ga", 0.1667, 0.3333, 0.34], ["Ga", 0.3333, 0.6667, 0.34], ["Ga", 0.3333, 0.1667, 0.34], ["Ga", 0.5, 0.5, 0.34], ["Ga", 0.6667, 0.8333, 0.34], ["Ga", 0.5, 0.0, 0.34], ["Ga", 0.6667, 0.3333, 0.34], ["Ga", 0.8333, 0.6667, 0.34], ["Ga", 0.8333, 0.1667, 0.34], ["N", 0.1667, 0.6667, 0.3276], ["N", 0.3333, 1.0, 0.3276], ["N", 0.1667, 0.1667, 0.3276], ["N", 0.3333, 0.5, 0.3276], ["N", 0.5, 0.8333, 0.3276], ["N", 0.5, 0.3333, 0.3276], ["N", 0.6667, 0.6667, 0.3276], ["N", 0.8333, 1.0, 0.3276], ["N", 0.6667, 0.1667, 0.3276], ["N", 0.8333, 0.5, 0.3276], ["N", 0.0, 0.8333, 0.3276], ["N", 1.0, 0.3333, 0.3276], ["H", 0.3333, 1.0, 0.308], ["H", 0.1667, 0.1667, 0.308], ["H", 0.3333, 0.5, 0.308], ["H", 0.5, 0.8333, 0.308], ["H", 0.6667, 0.6667, 0.308], ["H", 0.6667, 0.1667, 0.308], ["H", 0.8333, 0.5, 0.308], ["H", 0.0, 0.8333, 0.308], ["H", 1.0, 0.3333, 0.308], ["Ga", 0.9971, 0.4999, 0.0003], ["Ga", 0.1728, 0.8372, 1.0], ["Ga", 0.0006, 0.9976, 0.9988], ["Ga", 0.1624, 0.3284, 0.9995], ["Ga", 0.3226, 0.658, 0.9986], ["Ga", 0.337, 0.1676, 0.999], ["Ga", 0.4939, 0.4969, 0.0006], ["Ga", 0.6644, 0.8289, 0.9986], ["Ga", 0.5062, 0.9972, 0.9961], ["Ga", 0.6662, 0.3338, 0.9991], ["Ga", 0.8319, 0.6636, 0.0003], ["Ga", 0.8332, 0.1689, 0.0102], ["N", 0.1634, 0.6662, 0.0127], ["N", 0.3413, 0.0013, 0.0114], ["N", 0.1654, 0.1631, 0.0119], ["N", 0.3273, 0.4949, 0.0124], ["N", 0.4961, 0.8266, 0.0107], ["N", 0.5013, 0.3343, 0.0126], ["N", 0.666, 0.665, 0.0122], ["N", 0.8323, 0.9987, 0.0122], ["N", 0.6641, 0.1668, 0.0127], ["N", 0.8313, 0.4983, 0.0128], ["N", 1.0, 0.8318, 0.0118], ["N", 0.001, 0.3367, 0.0137], ["Ga", 0.1669, 0.6673, 0.0497], ["Ga", 0.3348, 0.0004, 0.049], ["Ga", 0.1671, 0.1663, 0.0493], ["Ga", 0.3328, 0.4999, 0.0496], ["Ga", 0.4988, 0.8324, 0.0486], ["Ga", 0.4998, 0.3335, 0.0496], ["Ga", 0.6665, 0.666, 0.0496], ["Ga", 0.8333, 0.9962, 0.0505], ["Ga", 0.662, 0.1665, 0.0505], ["Ga", 0.8328, 0.4998, 0.0498], ["Ga", 0.0004, 0.8328, 0.0495], ["Ga", 0.0037, 0.3373, 0.0512], ["N", 0.0, 0.5, 0.0623], ["N", 0.1667, 0.8333, 0.0623], ["N", 0.0, 0.0, 0.0623], ["N", 0.1667, 0.3333, 0.0623], ["N", 0.3333, 0.6667, 0.0623], ["N", 0.3333, 0.1667, 0.0623], ["N", 0.5, 0.5, 0.0623], ["N", 0.6667, 0.8333, 0.0623], ["N", 0.5, 0.0, 0.0623], ["N", 0.6667, 0.3333, 0.0623], ["N", 0.8333, 0.6667, 0.0623], ["N", 0.8333, 0.1667, 0.0623], ["Ga", 0.0, 0.5, 0.0999], ["Ga", 0.1667, 0.8333, 0.0999], ["Ga", 0.0, 0.0, 0.0999], ["Ga", 0.1667, 0.3333, 0.0999], ["Ga", 0.3333, 0.6667, 0.0999], ["Ga", 0.3333, 0.1667, 0.0999], ["Ga", 0.5, 0.5, 0.0999], ["Ga", 0.6667, 0.8333, 0.0999], ["Ga", 0.5, 0.0, 0.0999], ["Ga", 0.6667, 0.3333, 0.0999], ["Ga", 0.8333, 0.6667, 0.0999], ["Ga", 0.8333, 0.1667, 0.0999], ["N", 0.1667, 0.6667, 0.1123], ["N", 0.3333, 1.0, 0.1123], ["N", 0.1667, 0.1667, 0.1123], ["N", 0.3333, 0.5, 0.1123], ["N", 0.5, 0.8333, 0.1123], ["N", 0.5, 0.3333, 0.1123], ["N", 0.6667, 0.6667, 0.1123], ["N", 0.8333, 1.0, 0.1123], ["N", 0.6667, 0.1667, 0.1123], ["N", 0.8333, 0.5, 0.1123], ["N", 0.0, 0.8333, 0.1123], ["N", 1.0, 0.3333, 0.1123], ["Ga", 0.1667, 0.6667, 0.1499], ["Ga", 0.3333, 1.0, 0.1499], ["Ga", 0.1667, 0.1667, 0.1499], ["Ga", 0.3333, 0.5, 0.1499], ["Ga", 0.5, 0.8333, 0.1499], ["Ga", 0.5, 0.3333, 0.1499], ["Ga", 0.6667, 0.6667, 0.1499], ["Ga", 0.8333, 1.0, 0.1499], ["Ga", 0.6667, 0.1667, 0.1499], ["Ga", 0.8333, 0.5, 0.1499], ["Ga", 0.0, 0.8333, 0.1499], ["Ga", 1.0, 0.3333, 0.1499], ["N", 0.0, 0.5, 0.1622], ["N", 0.1667, 0.8333, 0.1622], ["N", 0.0, 0.0, 0.1622], ["N", 0.1667, 0.3333, 0.1622], ["N", 0.3333, 0.6667, 0.1622], ["N", 0.3333, 0.1667, 0.1622], ["N", 0.5, 0.5, 0.1622], ["N", 0.6667, 0.8333, 0.1622], ["N", 0.5, 0.0, 0.1622], ["N", 0.6667, 0.3333, 0.1622], ["N", 0.8333, 0.6667, 0.1622], ["N", 0.8333, 0.1667, 0.1622], ["Ga", 0.0, 0.5, 0.1999], ["Ga", 0.1667, 0.8333, 0.1999], ["Ga", 0.0, 0.0, 0.1999], ["Ga", 0.1667, 0.3333, 0.1999], ["Ga", 0.3333, 0.6667, 0.1999], ["Ga", 0.3333, 0.1667, 0.1999], ["Ga", 0.5, 0.5, 0.1999], ["Ga", 0.6667, 0.8333, 0.1999], ["Ga", 0.5, 0.0, 0.1999], ["Ga", 0.6667, 0.3333, 0.1999], ["Ga", 0.8333, 0.6667, 0.1999], ["Ga", 0.8333, 0.1667, 0.1999], ["N", 0.1667, 0.6667, 0.2122], ["N", 0.3333, 1.0, 0.2122], ["N", 0.1667, 0.1667, 0.2122], ["N", 0.3333, 0.5, 0.2122], ["N", 0.5, 0.8333, 0.2122], ["N", 0.5, 0.3333, 0.2122], ["N", 0.6667, 0.6667, 0.2122], ["N", 0.8333, 1.0, 0.2122], ["N", 0.6667, 0.1667, 0.2122], ["N", 0.8333, 0.5, 0.2122], ["N", 0.0, 0.8333, 0.2122], ["N", 1.0, 0.3333, 0.2122], ["H", 0.3333, 1.0, 0.2318], ["H", 0.1667, 0.1667, 0.2318], ["H", 0.3333, 0.5, 0.2318], ["H", 0.5, 0.8333, 0.2318], ["H", 0.6667, 0.6667, 0.2318], ["H", 0.6667, 0.1667, 0.2318], ["H", 0.8333, 0.5, 0.2318], ["H", 0.0, 0.8333, 0.2318], ["H", 1.0, 0.3333, 0.2318], ["Sr", 0.2578, 0.4631, 0.7693], ["O", 0.9638, 0.8839, 0.8633], ["Sr", 0.9372, 0.0755, 0.7559], ["Sr", 0.2853, 0.1485, 0.7747], ["Zr", 0.7873, 0.2751, 0.8482], ["O", 0.9404, 0.765, 0.622], ["Sr", 0.9102, 0.7293, 0.766], ["Sr", 0.8124, 0.3675, 0.9079], ["Sr", 0.1041, 0.2599, 0.8191], ["O", 0.8826, 0.1617, 0.8449], ["O", 0.114, 0.7067, 0.7727], ["O", 0.8402, 0.9714, 0.9159], ["O", 0.8903, 0.017, 0.6304], ["O", 0.2608, 0.8921, 0.6947], ["Zr", 0.8141, 0.8157, 0.6467], ["O", 0.9786, 0.9845, 0.9637], ["Sr", 0.9561, 0.4639, 0.7908], ["O", 0.4342, 0.0704, 0.753], ["O", 0.5782, 0.3708, 0.6206], ["O", 0.4897, 0.5052, 0.9651], ["O", 0.3237, 0.0755, 0.6218], ["O", 0.0553, 0.0465, 0.7923], ["O", 0.3047, 0.763, 0.6329], ["O", 0.5865, 0.3664, 0.9148], ["O", 0.9705, 0.2875, 0.9195], ["O", 0.6953, 0.8421, 0.6747], ["Sr", 0.2646, 0.7506, 0.8118], ["O", 0.7198, 0.9715, 0.7758], ["Sr", 0.1733, 0.1606, 0.9385], ["O", 0.6047, 0.1085, 0.6236], ["O", 0.116, 0.3146, 0.5788], ["Sr", 0.772, 0.3778, 0.6648], ["O", 0.2183, 0.3251, 0.8612], ["Sr", 0.8199, 0.1029, 0.9506], ["O", 0.0713, 0.987, 0.5733], ["Sr", 0.4762, 0.6927, 0.9377], ["Sr", 0.154, 0.5207, 0.8733], ["O", 0.749, 0.6347, 0.5726], ["Sr", 0.1716, 0.8532, 0.6002], ["Zr", 0.6293, 0.4837, 0.9456], ["Sr", 0.4602, 0.1184, 0.9353], ["O", 0.7301, 0.3133, 0.8142], ["O", 0.5148, 0.9406, 0.8126], ["Sr", 0.5143, 0.8689, 0.6025], ["O", 0.1083, 0.302, 0.9658], ["Sr", 0.6303, 0.1233, 0.7821], ["O", 0.3827, 0.2451, 0.5759], ["O", 0.9037, 0.452, 0.8667], ["O", 0.214, 0.5201, 0.7234], ["Sr", 0.4644, 0.6855, 0.6584], ["O", 0.0793, 0.5926, 0.9177], ["O", 0.6326, 0.7429, 0.6201], ["Sr", 0.7885, 0.6927, 0.7034], ["Sr", 0.7531, 0.6631, 0.8757], ["Sr", 0.292, 0.8216, 0.7384], ["O", 0.4372, 0.9998, 0.5756], ["Sr", 0.8309, 0.5239, 0.6036], ["O", 0.2706, 0.0875, 0.9038], ["Sr", 0.4149, 0.2985, 0.8783], ["O", 0.0404, 0.5901, 0.576], ["O", 0.9488, 0.8833, 0.7322], ["O", 0.413, 0.6803, 0.7871], ["O", 0.9861, 0.4971, 0.9649], ["O", 0.0016, 0.3148, 0.7666], ["Sr", 0.4013, 0.5283, 0.8343], ["Sr", 0.0815, 0.7224, 0.6661], ["Sr", 0.8826, 0.9081, 0.8239], ["O", 0.5006, 0.2628, 0.6761], ["O", 0.3813, 0.6557, 0.5761], ["Sr", 0.5737, 0.2613, 0.7235], ["O", 0.7656, 0.4468, 0.7559], ["Sr", 0.6187, 0.4581, 0.8043], ["O", 0.724, 0.7122, 0.7947], ["O", 0.1548, 0.4985, 0.8188], ["O", 0.9657, 0.7713, 0.9194], ["Sr", 0.1305, 0.0157, 0.7035], ["O", 0.7557, 0.2282, 0.6999], ["O", 0.4098, 0.4781, 0.6839], ["O", 0.6467, 0.1752, 0.8751], ["O", 0.5621, 0.0152, 0.9626], ["O", 0.2816, 0.6187, 0.9645], ["O", 0.1777, 0.8376, 0.9645], ["Zr", 0.0296, 0.6812, 0.9462], ["Zr", 0.5996, 0.8137, 0.7989], ["Sr", 0.5348, 0.9275, 0.8577], ["O", 0.669, 0.6539, 0.9216], ["Sr", 0.4224, 0.0237, 0.6598], ["O", 0.2819, 0.4939, 0.9159], ["Sr", 0.8392, 0.1955, 0.6059], ["O", 0.3536, 0.4291, 0.6306], ["O", 0.9601, 0.8554, 0.6738], ["Sr", 0.5076, 0.527, 0.5942], ["Zr", 0.5051, 0.1842, 0.6006], ["O", 0.6903, 0.8336, 0.9638], ["O", 0.8311, 0.6492, 0.9635], ["Zr", 0.1314, 0.4557, 0.9396], ["O", 0.9087, 0.5618, 0.6939], ["Sr", 0.1449, 0.8616, 0.8841], ["Sr", 0.9983, 0.1192, 0.8815], ["Zr", 0.8365, 0.8287, 0.9383], ["Sr", 0.8464, 0.0941, 0.6783], ["O", 0.3616, 0.3592, 0.7991], ["Sr", 0.9425, 0.4241, 0.7265], ["O", 0.292, 0.2869, 0.7364], ["O", 0.6814, 0.5812, 0.6595], ["Zr", 0.4957, 0.4105, 0.6548], ["O", 0.6679, 0.3425, 0.9638], ["O", 0.6901, 0.2996, 0.5762], ["O", 0.623, 0.7901, 0.838], ["O", 0.2876, 0.7701, 0.8611], ["O", 0.7265, 0.996, 0.5681], ["O", 0.3458, 0.1795, 0.9647], ["Sr", 0.1834, 0.1823, 0.6078], ["O", 0.9376, 0.4084, 0.6295], ["Sr", 0.8402, 0.8671, 0.5904], ["Sr", 0.1731, 0.5225, 0.6079], ["Zr", 0.2477, 0.3776, 0.7081], ["O", 0.5794, 0.4828, 0.8499], ["O", 0.0769, 0.2118, 0.6955]]}, "definitions": "The barrier for holes is the channel's valence edge less the insulator's, and that for electrons is the insulator's conduction edge less the channel's. By our own rule, the glass's valence edge passes over one filled level for every 20 anions, which in oxides usually puts it 0.2 to 0.7 eV under the highest, and with nitrogen can put it further. Its conduction edge passes over up to as many empty levels that are spread over fewer than ten atoms.", "run_times": ["r²SCAN and HSE06 on the channel's crystal (4 atoms): 11 s on 16 vCPUs (Intel Xeon).", "melt, quench and vibrations of the glass with PET-MAD, 6 runs (99 atoms): 1,773 to 1,857 s each on 4 vCPUs (AMD EPYC).", "r²SCAN relaxation of the glass in the DFT code, 6 runs (99 atoms): 308 to 1,218 s each on 16 vCPUs (AMD EPYC, Intel Xeon).", "levels of the glass in the DFT code, once with HSE06 and twice with dielectric-dependent PBE0, 6 runs (99 atoms): 259 to 737 s each on 16 vCPUs (AMD EPYC, Intel Xeon).", "melt and quench of the insulator on the channel with PET-MAD, 10 runs (287 atoms): 1,394 to 1,712 s each on 16 vCPUs (AMD EPYC).", "r²SCAN relaxation of the stack in the DFT code, 10 runs (377 atoms): 481 to 1,239 s each on 16 vCPUs (AMD EPYC, Intel Xeon)."]}